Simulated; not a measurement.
{"film": "amorphous In–Ga oxide (In:Ga = 1:5)", "defect": "an oxygen vacancy", "method": "Plane-wave PAW DFT in VASP 6.6.1, with the potentials In_d, Ga_d_GW, Zn, O and H, at 450 eV, in a periodic amorphous cell of about 72 metal atoms, made self-consistent at the one k-point (¼, ¼, ¼). Each run begins with a rough one in PBEsol, which in a charged cell gives a BRMIX warning, as it starts from neutral atoms. Every run is a single point at a structure that r²SCAN relaxed in our DFT code, in a cell that a learned potential had quenched. A defect's structure is a minimum from a search about one site. It needn't be the lowest there, nor its charge the stable one. The cell has one defect for about 100 O, and a uniform background cancels any charge. Its O are matched to the perfect film's by the least movement, which also names any vacant site, and a distance from the defect is from the nearest of that site and its H. r²SCAN and LAK are meta-GGAs, and HSE06 is a screened hybrid. A shift is a core electron's binding energy, as XPS sees it, less its element's mean in the perfect cell. An initial-state shift has no hole, and is that of the depth of r²SCAN's 1s level, for the metals too. A shift with the hole comes from the cost in total energy of taking an electron from one atom's O 1s, In 3d, Ga 2p or Zn 2p shell and out of the cell, while the valence electrons relax, without spin, and the atoms and the other core electrons are held. That cost less the 1s level's depth is set against its mean over eight O, or two atoms of that metal, drawn at random from the perfect cell, and the difference is added to the initial-state shift. A defect's cell is aligned with the perfect one on the levels of the half of the atoms that lie furthest from the defect. The atoms described are any hydroxyl's O, the nearest metal to any H on metal and, where electrons are trapped, the nearby metal or pair of metals whose spheres gain most s electrons in r²SCAN. Beside an H, those must also match the metals that hold the electrons in our DFT code. If that leaves no O or no metal, the most changed one is added, which is that within 4 Å whose 1s level the defect moves most, up or down. In, Ga and Zn count as bonded to O within 2.65, 2.35 and 2.5 Å, and to H within 2.45, 2.2 and 2.25, and H to O within 1.3.", "film's_making": "The film is modelled by 8 cubic, periodic and stoichiometric cells of 180 atoms, with no surface and no hydrogen of their own. A learned potential cooled each from a melt, at 10 K/ps from 1,900 to 700 K, at no pressure. r²SCAN relaxed the cells to zero pressure, though a cube keeps a shear stress of about 1 GPa, and aged them: it put a vacancy (neutral, and +2) or a proton at each O, or a hydride beside each metal atom, relaxed, undid that and relaxed again, and kept any form that was over 0.04 eV lower with no O–O or metal–metal bond. A wider search can still find lower ones. A sputtered or ALD film isn't made so, and its structure may differ.", "known_errors": "An initial-state shift can have the wrong sign beside a defect: in our first 450 or so defects, r²SCAN's hole added 0.4 to 1.0 eV at a hydroxyl, and took 0.3 to 1.0 eV from a metal with trapped electrons, 0.2 ± 0.1 from a hydride's metal and 0.1 ± 0.2 from an O beside a vacancy. Beside a charged defect that was alone, with no free carriers, the shifts would be roughly 0.2 eV higher for each positive charge and lower for each negative one, which can be 100% of them, and that isn't added. The few drawn atoms leave the zero of the shifts with a hole unsure by about 0.04 eV, or 8% of a shift of 0.5 eV. In five defects' cells, a cutoff of 600 eV or four k-points moved r²SCAN's shifts by at most 0.01 eV, or 2% of their mean size. Between gases, such shifts were within about 5% of those of PySCF with all electrons, though each metal had only two or three gases. No larger cell was tried, and no second code has repeated a film.", "lab_check": "Against hydroxyls' measured O 1s shifts in eight crystalline hydroxides and oxyhydroxides, r²SCAN's were 14% (0.16 eV) off on average, mostly too small, which passes our bar of 25%. LAK's and HSE06's were 12% off. In amorphous InGaZnO₄, ZnGa₂O₄ and ZnAl₂O₄, seven separations of O 1s from a metal's line, less the same in that metal's own oxide, were 92% (0.23 eV) off in r²SCAN, which misses that bar, though the sources themselves scatter by 0.1 to 0.3 eV. The shifts of metal–metal bonds in GaSe and InSe had the right sign and were 33% too small, but are too few for a test. No shift at a vacancy or a hydride was checked.", "series": "XPS shifts: oxygen vacancies in amorphous In–Ga oxide (In:Ga = 1:5)", "cell": {"name": "cell 1, site 151", "atoms_with_no_defect": "In12 Ga60 O108", "side_Å": 12.97, "film's_density_g/cm³": 5.5}, "charge": "0", "metals_about_the_vacant_site_in_the_perfect_film": "Ga3", "atoms_within_4_Å_of_the_defect_or_described_below,_by_their_numbers_in_this_cell,_xyz_in_Å": "the vacant site: 0.00 0.00 0.00; Ga 55: 0.74 1.28 -0.12; Ga 58: -1.16 -0.10 -1.16; O 168: 0.78 -1.94 0.78; Ga 71: -0.95 -1.53 1.35; O 176: -0.01 2.03 1.51; O 79: -1.91 -1.74 -0.21; O 76: -2.48 1.17 -0.29; O 154: -0.39 -1.48 -2.36; O 165: 2.51 1.31 -0.72; O 170: 0.02 2.77 -1.27; O 98: -1.89 -0.26 2.38; In 3: 1.23 -2.56 -1.19; O 118: -1.27 1.11 -2.80; Ga 46: -1.16 1.46 2.86; Ga 56: -1.80 2.80 -0.82; O 92: 2.23 -1.37 -2.53; Ga 57: 2.43 -2.54 1.49; Ga 51: 0.15 2.31 -3.08; Ga 49: 0.82 -0.76 -3.75", "atoms": [{"line": "O 1s of atom 168", "is": "the most changed O within 4 Å", "neighbours_(and_how_many_O_each_metal_has)": "Ga at 1.87 Å (4 O), Ga at 1.89 Å (4 O), In at 2.11 Å (5 O)", "from_the_defect_Å": 2.23, "in_the_perfect_film": "Ga at 1.86 Å (4 O), Ga at 1.92 Å (5 O), In at 2.05 Å (5 O)", "moved_from_there_Å": 0.47, "initial-state_shift_in_r²SCAN_eV": 0.66, "of_which_the_change_from_the_perfect_film_eV": 0.64, "shift_with_the_hole_eV": {"r²SCAN": 0.48, "LAK": 0.48, "HSE06": 0.51}}, {"line": "Ga 2p of atom 55", "is": "a metal with a share of the trapped electrons", "neighbours": "O at 1.87, 1.95 and 2.02 Å; nearest metal Ga at 2.56 Å", "from_the_defect_Å": 1.48, "in_the_perfect_film": "O at 1.84, 1.91, 1.92, 1.97 and 2.17 Å; nearest metal Ga at 2.97 Å", "moved_from_there_Å": 0.5, "s_electrons_gained_in_r²SCAN": 0.13, "initial-state_shift_in_r²SCAN_eV": 0.19, "of_which_the_change_from_the_perfect_film_eV": 0.1, "shift_with_the_hole_eV": {"r²SCAN": -0.32, "LAK": -0.34, "HSE06": -0.33}}, {"line": "Ga 2p of atom 58", "is": "a metal with a share of the trapped electrons", "neighbours": "O at 1.98, 2.04, 2.04 and 2.05 Å; nearest metal Ga at 2.56 Å", "from_the_defect_Å": 1.64, "in_the_perfect_film": "O at 1.90, 1.95, 1.98, 1.98 and 1.98 Å; nearest metal Ga at 2.79 Å", "moved_from_there_Å": 0.29, "s_electrons_gained_in_r²SCAN": 0.1, "initial-state_shift_in_r²SCAN_eV": 0.47, "of_which_the_change_from_the_perfect_film_eV": 0.12, "shift_with_the_hole_eV": {"r²SCAN": -0.04, "LAK": -0.03, "HSE06": -0.05}}], "other_atoms_within_4_Å": {"columns": "the atom (and its neighbours), its distance from the defect in Å, its initial-state shift in r²SCAN, and the change in that from the perfect film, in eV", "rows": ["Ga 71 (4 O, was 5 O) 2.26 0.93 0.46", "O 176 (Ga3) 2.53 0.01 0.18", "O 79 (Ga3) 2.59 0.54 0.29", "O 76 (Ga3) 2.76 -0.04 -0.07", "O 154 (InGa3) 2.81 0.23 0.04", "O 165 (InGa2) 2.92 -0.48 0.10", "O 170 (Ga3) 3.05 0.33 -0.18", "O 98 (Ga3) 3.05 1.03 0.37", "In 3 (5 O) 3.08 0.56 0.23", "O 118 (Ga3) 3.27 0.16 -0.20", "Ga 46 (4 O) 3.41 0.12 0.17", "Ga 56 (4 O) 3.43 0.03 -0.10", "O 92 (In2Ga2) 3.64 0.05 -0.03", "Ga 57 (4 O) 3.81 0.14 0.24", "Ga 51 (4 O) 3.85 0.46 -0.12", "Ga 49 (5 O) 3.92 0.34 0.00"]}, "initial-state_shifts_in_r²SCAN_of_the_cell's_107_O": {"mean_change_from_the_perfect_film_of_the_10_within_4_Å_eV": 0.11, "greatest_eV": {"here": 1.16, "at_the_same_sites_in_the_perfect_film": 0.76}, "number_over_+0.8_eV": {"here": 2, "at_the_same_sites_in_the_perfect_film": 0}}, "mean_seconds_for_one_hole_on_16_vCPUs,_with_the_last_two_starting_from_r²SCAN's_orbitals": {"the start in PBEsol": 363, "r²SCAN": 606, "LAK": 674, "HSE06": 3670}, "run_times": ["r²SCAN ground state, with core levels and field gradients, in VASP, 2 runs (179 to 180 atoms): 478 to 590 s each on 16 vCPUs (AMD EPYC, Intel Xeon).", "single points with a core hole in r²SCAN, then LAK, then HSE06, in VASP, 3 runs (179 atoms): 4,699 to 6,505 s each on 16 vCPUs (AMD EPYC).", "LAK ground state, with core levels and field gradients, in VASP (179 atoms): 836 s on 16 vCPUs (AMD EPYC).", "HSE06 ground state, with core levels and field gradients, in VASP (179 atoms): 2,445 s on 16 vCPUs (AMD EPYC)."]}